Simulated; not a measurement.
{"formula": "BaSn2S5", "space_group": "Pccn", "property": "phonon spectrum", "method": {"name": "harmonic phonons by finite displacements in r²SCAN+rVV10", "program": "The DFT code for the forces and phonopy 4.13 for the interpolation, with our own scripts for the force constants and sums", "known_error": "In our tests of r²SCAN on insulators without moments, the highest optical frequency at Γ, without any longitudinal shift, was typically 1.3% from the measured one (91 crystals) and the entropy at 298 K 1.2% (62), with nine in ten within about 6 and 4%, but one soft polar mode was 30% too low."}, "notes": ["The force constants are from frozen waves at 8 distinct wavevectors, on a superlattice that is at least 13 Å across.", "The LO–TO splitting is from Born charges and ε∞ found by perturbation theory with r²SCAN.", "The optical frequencies at Γ are without the shift of the longitudinal modes.", "The sums over the modes are given whether or not the crystal survives to each temperature, and leave out anharmonicity and thermal expansion.", "An instability between the calculated wavevectors could be missed, as could a weak one to a uniform strain.", "The Debye temperature is that of a Debye spectrum with the same mean frequency, and can lie far from the usual one, which rests on the sound waves.", "The dispersion's lines are in the reciprocal axes of the conventional cell, and run from Γ up to the wave that doubles the primitive cell. A point with * is interpolated, which is least sure for the lowest branches, and can make a real mode imaginary. At ζ = 0 the longitudinal modes have their shift for that direction. Only the lowest and the highest modes are listed, and … stands for the rest.", "Wavevectors q are in the reciprocal axes of the conventional cell.", "The values leave out spin–orbit coupling.", "The remaining notes are on the crystal's structure and ground state.", "The gap in r²SCAN+rVV10 is typically 20 to 30% too narrow, by our tests."], "values": {"has_imaginary_modes": false, "highest_frequency_cm-1": 358, "optical_frequencies_at_gamma_cm-1": [28, 47, 51, 53, 53, 57, 59, 64, 64, 65, 68, 70, 72, 73, 74, 76, 78, 82, 82, 88, 88, 92, 94, 97, 107, 107, 108, 113, 116, 122, 126, 128, 137, 142, 143, 147, 152, 154, 161, 161, 163, 165, 168, 170, 171, 173, 175, 176, 179, 180, 185, 191, 194, 201, 217, 219, 227, 231, 231, 235, 241, 257, 266, 266, 267, 269, 274, 294, 300, 300, 300, 305, 307, 307, 310, 314, 314, 315, 316, 318, 324, 330, 331, 334, 336, 337, 338, 343, 347, 347, 355, 355, 355], "highest_longitudinal_frequency_at_gamma_cm-1": 358, "frequencies_at_zone_boundary_cm-1": {"q = (0, 0, 1/2)": [20, 20, 32, 32, 43, 43, 52, 52, 57, 57, 58, 58, 64, 64, 67, 67, 77, 77, 79, 79, 81, 81, 86, 86, 95, 95, 102, 102, 108, 108, 117, 117, 125, 125, 132, 132, 142, 142, 152, 152, 159, 159, 166, 166, 166, 166, 167, 167, 174, 174, 176, 176, 184, 184, 196, 196, 208, 208, 222, 222, 238, 238, 239, 239, 261, 261, 266, 266, 272, 272, 295, 295, 303, 303, 306, 306, 308, 308, 312, 312, 317, 317, 324, 324, 328, 328, 337, 337, 341, 341, 347, 347, 354, 354, 357, 357], "q = (0, 1/2, 0)": [33, 33, 36, 36, 45, 45, 49, 49, 53, 53, 55, 55, 68, 68, 68, 68, 77, 77, 79, 79, 82, 82, 88, 88, 88, 88, 99, 99, 113, 113, 120, 120, 124, 124, 125, 125, 145, 145, 151, 151, 158, 158, 161, 161, 163, 163, 170, 170, 179, 179, 180, 180, 187, 187, 193, 193, 213, 213, 216, 216, 238, 238, 238, 238, 261, 261, 266, 266, 283, 283, 284, 284, 306, 306, 307, 307, 309, 309, 314, 314, 320, 320, 325, 325, 335, 335, 335, 335, 342, 342, 344, 344, 352, 352, 353, 353], "q = (0, 1/2, 1/2)": [33, 33, 33, 33, 41, 41, 41, 41, 60, 60, 60, 60, 70, 70, 70, 70, 76, 76, 76, 76, 83, 83, 83, 83, 93, 93, 93, 93, 117, 117, 117, 117, 123, 123, 123, 123, 150, 150, 150, 150, 159, 159, 159, 159, 166, 166, 166, 166, 179, 179, 179, 179, 189, 189, 189, 189, 216, 216, 216, 216, 237, 237, 237, 237, 264, 264, 264, 264, 284, 284, 284, 284, 306, 306, 306, 306, 311, 311, 311, 311, 322, 322, 322, 322, 336, 336, 336, 336, 342, 342, 342, 342, 353, 353, 353, 353], "q = (1/2, 0, 0)": [48, 48, 54, 54, 55, 55, 60, 60, 62, 62, 68, 68, 72, 72, 75, 75, 77, 77, 79, 79, 84, 84, 88, 88, 94, 94, 96, 96, 117, 117, 118, 118, 128, 128, 128, 128, 133, 133, 137, 137, 152, 152, 155, 155, 158, 158, 159, 159, 176, 176, 179, 179, 205, 205, 208, 208, 230, 230, 237, 237, 250, 250, 261, 261, 264, 264, 264, 264, 285, 285, 286, 286, 295, 295, 299, 299, 314, 314, 316, 316, 317, 317, 321, 321, 333, 333, 334, 334, 338, 338, 341, 341, 351, 351, 353, 353], "q = (1/2, 1/2, 0)": [49, 49, 53, 53, 60, 60, 61, 61, 61, 61, 64, 64, 64, 64, 75, 75, 77, 77, 79, 79, 84, 84, 91, 91, 94, 94, 100, 100, 117, 117, 125, 125, 129, 129, 130, 130, 134, 134, 135, 135, 148, 148, 153, 153, 155, 155, 161, 161, 173, 173, 180, 180, 206, 206, 208, 208, 235, 235, 242, 242, 244, 244, 251, 251, 263, 263, 278, 278, 285, 285, 288, 288, 290, 290, 297, 297, 311, 311, 314, 314, 319, 319, 326, 326, 329, 329, 333, 333, 339, 339, 344, 344, 348, 348, 356, 356], "q = (1/2, 0, 1/2)": [52, 52, 52, 52, 57, 57, 57, 57, 65, 65, 65, 65, 73, 73, 73, 73, 78, 78, 78, 78, 84, 84, 84, 84, 95, 95, 95, 95, 117, 117, 117, 117, 130, 130, 130, 130, 135, 135, 135, 135, 152, 152, 152, 152, 159, 159, 159, 159, 178, 178, 178, 178, 207, 207, 207, 207, 234, 234, 234, 234, 254, 254, 254, 254, 264, 264, 264, 264, 286, 286, 286, 286, 297, 297, 297, 297, 314, 314, 314, 314, 319, 319, 319, 319, 334, 334, 334, 334, 340, 340, 340, 340, 352, 352, 352, 352], "q = (1/2, 1/2, 1/2)": [52, 52, 54, 54, 59, 59, 59, 59, 61, 61, 65, 65, 67, 67, 69, 69, 78, 78, 78, 78, 82, 82, 91, 91, 96, 96, 98, 98, 116, 116, 127, 127, 128, 128, 128, 128, 133, 133, 139, 139, 147, 147, 153, 153, 154, 154, 159, 159, 175, 175, 179, 179, 206, 206, 208, 208, 238, 238, 239, 239, 246, 246, 250, 250, 266, 266, 274, 274, 285, 285, 287, 287, 290, 290, 297, 297, 311, 311, 314, 314, 319, 319, 327, 327, 328, 328, 337, 337, 337, 337, 344, 344, 348, 348, 355, 355]}, "dispersion_cm-1": {"(ζ, 0, 0)": {"ζ = 0": [0, 0, 0, 28, 47, 51, 53, 53, 57, 59, 64, 64, 65, 68, 70, 73, 73, 74, 76, "…", 343, 347, 347, 355, 355, 355], "ζ = 1/4*": [20, 31, 49, 50, 55, 56, 57, 59, 59, 64, 65, 67, 69, 70, 70, 73, "…", 347, 349, 350, 354, 354], "ζ = 1/2": [48, 48, 54, 54, 55, 55, 60, 60, 62, 62, 68, 68, 72, 72, 75, 75, 77, 77, 79, 79, 84, 84, 88, 88, 94, 94, 96, 96, 117, 117, "…", 334, 334, 339, 339, 341, 341, 351, 351, 353, 353]}, "(0, ζ, 0)": {"ζ = 0": [0, 0, 0, 28, 47, 51, 53, 53, 57, 59, 64, 64, 65, 69, 70, 72, 73, 74, "…", 345, 347, 347, 355, 355, 355], "ζ = 1/4*": [18, 20, 29, 33, 45, 47, 52, 52, 53, 54, 58, 61, 67, 68, 71, "…", 346, 349, 354, 354, 354], "ζ = 1/2": [33, 33, 36, 36, 45, 45, 49, 49, 53, 53, 55, 55, 68, 68, 68, 68, 77, 77, 79, 79, 82, 82, 88, 88, 88, 88, 99, 99, 113, 113, "…", 335, 335, 342, 342, 344, 344, 352, 352, 353, 353]}, "(0, 0, ζ)": {"ζ = 0": [0, 0, 0, 28, 47, 51, 53, 53, 57, 59, 64, 64, 65, 68, 70, 72, 73, 74, "…", 347, 347, 355, 355, 355, 358], "ζ = 1/4*": [12, 17, 23, 26, 45, 47, 51, 56, 57, 58, 62, 62, 64, 66, 67, "…", 347, 354, 355, 356, 358], "ζ = 1/2": [20, 20, 32, 32, 43, 43, 52, 52, 57, 57, 58, 58, 64, 64, 67, 67, 77, 77, 79, 79, 81, 81, 86, 86, 95, 95, 102, 102, 108, 108, "…", 337, 337, 341, 341, 347, 347, 354, 354, 357, 357]}}, "density_of_states": {"bin_width_cm-1": 20, "percent_of_modes": [0, 2, 7, 12, 8, 5, 5, 8, 8, 2, 4, 4, 3, 5, 6, 8, 8, 7]}, "mean_frequency_cm-1": 189, "mean_frequency_by_element_cm-1": {"Ba": 78, "Sn": 141, "S": 231}, "debye_temperature_of_the_mean_frequency_K": 363, "widest_gap_cm-1": 0, "zero_point_energy_meV_per_atom": 35.2, "vibrational_free_energy_meV_per_atom": {"50 K": 34, "100 K": 30, "200 K": 11, "298 K": -18, "600 K": -150, "1000 K": -383}, "vibrational_entropy_J_per_K_mol_atoms": {"50 K": 4.3, "100 K": 11.8, "200 K": 24.1, "298 K": 32.9, "600 K": 49.6, "1000 K": 62.1}, "isochoric_heat_capacity_J_per_K_mol_atoms": {"50 K": 7.3, "100 K": 14.4, "200 K": 20.8, "298 K": 22.9, "600 K": 24.4, "1000 K": 24.7}, "isochoric_specific_heat_at_298_K_J_per_g_K": 0.342, "mean_on_site_force_constant_N_per_m": {"Ba": 57, "Sn": 202, "S": 116}, "rms_displacement_along_one_axis_at_298_K_Å": {"Ba": 0.116, "Sn": 0.103, "S": 0.111}, "rms_displacement_along_one_axis_at_0_K_Å": {"Ba": 0.043, "Sn": 0.039, "S": 0.055}, "rms_displacement_by_axis_at_298_K_Å": {"Ba": {"a": 0.117, "b": 0.115, "c": 0.116}, "Sn": {"a": 0.089, "b": 0.099, "c": 0.119}, "S": {"a": 0.104, "b": 0.108, "c": 0.121}}}, "structure": {"cell": {"a": 6.673, "b": 10.693, "c": 11.352}, "sites": [["Ba", "4c", 0.25, 0.25, 0.1979], ["Sn", "8e", 0.2463, 0.5597, 0.4716], ["S", "4d", 0.25, 0.75, 0.3438], ["S", "8e", 0.0499, 0.5287, 0.6505], ["S", "8e", 0.0708, 0.1357, 0.4364]], "relaxed_in": "r²SCAN+rVV10", "starting_structure": "a measured one from the Crystallography Open Database"}, "ground_state": {"method": "r²SCAN+rVV10", "program": "dft", "energy_above_hull_meV_per_atom": 6, "magnetic_order": "none"}, "notes_on_the_results": {"notes": ["The zone's boundary is listed only where a wave doubles the cell. The softest mode there has 48% of its kinetic energy on Sn, 30% on S and 23% on Ba, and moves the atoms mostly along a.", "The spectrum has no gap wider than 6 cm⁻¹."]}, "run_times": {"this_property": ["r²SCAN+rVV10 single point, 112 runs: from 21 s (32 atoms, 32 k-points) to 90 s (64 atoms, 16 k-points) on 16 vCPUs (AMD EPYC), summing to 87 min.", "r²SCAN DFPT permittivity and Born charges with their ground state (32 atoms, 24 k-points, further k-points of its own for the field's response): 65 s on 16 vCPUs (AMD EPYC).", "phonopy, phonon spectrum and thermal properties from given force constants (32 atoms): 5 s on 4 vCPUs (AMD EPYC).", "phonopy, phonon density of states from given force constants (32 atoms): 2 s on 4 vCPUs (AMD EPYC).", "phonopy, phonon dispersion from given force constants (32 atoms): 2 s on 4 vCPUs (AMD EPYC).", "Together these used 23 vCPU-hours."]}}